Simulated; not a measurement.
{"material": "Fm-3m NbN(100) on Fm-3m YSb(100)", "family": "joints between two conductors", "design": {"substrate": "YSb", "film": "NbN", "fit": 1}, "method": "One abrupt interface between two stoichiometric slabs in vacuum, at 0 K, with the film strained to the substrate. Indices are on the axes of each space group's standard setting. Each crystal was relaxed beforehand in r²SCAN+rVV10 in VASP. The learned potential PET-MAD ranked its faces and endings, and with D3 chose the arrangement, and but for magnetic metals and some other magnets set the film's thinning and inner displacements and each slab's far face, which DFT holds as they are. r²SCAN+rVV10 in our DFT code (PAW, 480 eV, dipole correction) relaxed up to 6 Å on each side of the interface, and the same atoms of each slab alone, for up to three pairs of endings. The values are those of the pair with the highest work of separation less the cost of its two cuts, which is the potential's less what the bare slabs gain in DFT.", "check_against_measurements": {"summary": "The works were compared with published values for 30 pairs. The 6 pairs of solid elements, whose values rest on estimated surface energies, were 0.27 J/m² off (root mean square), but the 24 of a metal on a carbide, nitride or boride, mostly measured as liquid drops and then raised by 28% (the median by which the solid metals' calculated surface energies exceed their liquids' measured surface tensions), were 1.3 J/m² too high on average, and their differences hardly beat predicting none (1.15 against 1.26 J/m²). The work functions of 41 faces, nearly all of elements, were 0.31 eV off, and 0.11 eV too low on average. Works between other compounds, and the distance, are unchecked. About a fifth of the library was added after this comparison: most of its magnets, ordered alloys and semimetals, every crystal of over 24 atoms, and those with Pr, Nd or a noble gas.", "properties": {"work of separation": {"bar": "missed, with an error in a change of 1.18 J/m², against a bar of 0.45 and 1.44 for predicting no change", "least_change_taken_as_resolved": "1.45 J/m²"}, "contact potential": {"bar": "missed, with an error in a change of 0.41 eV, against a bar of 0.30 and 0.82 for predicting no change", "least_change_taken_as_resolved": "0.45 eV"}}}, "warnings": ["Nothing tests how far the two crystals would react in time, or whether this interface could be grown. Other faces, endings or oxygen contents can give very different values."], "caution": "Some of these results are doubtful; see the notes after them.", "substrate": {"formula": "YSb", "space_group": "Fm-3m", "lattice_lengths_A": [6.192, 6.192, 6.192], "face": "(100)", "cells_in_the_ending": 1, "outer_planes_before_relaxing": "YSb, YSb at 3.1 Å", "on_the_relaxed_bare_face": "each element's outermost atom lies at a depth of 0.0 Å for Sb and 0.2 Å for Y", "bare_work_function_eV": 4.08}, "film": {"formula": "NbN", "space_group": "Fm-3m", "lattice_lengths_A": [4.404, 4.404, 4.404], "face": "(100)", "cells_in_the_ending": 1, "outer_planes_before_relaxing": "NbN, NbN at 2.2 Å", "on_the_relaxed_bare_face": "each element's outermost atom lies at a depth of 0.0 Å for N and 0.4 Å for Nb", "note": "The lattice lengths are the unstrained crystal's, and the bare levels the strained film's.", "bare_work_function_eV": 3.24}, "fit": "2 cells of NbN(100) on 1 of YSb(100), with [010] along [011], in 19.2 Å² and 32 atoms; the film is strained by −0.6% and −0.6% in the plane and +0.5% along its normal", "values": {"work_of_separation_J_per_m2": 1.31, "shortest_distance_across_A": 2.51, "contact_potential_eV": -0.84}, "standard_errors": {}, "definitions": {"work_of_separation_J_per_m2": "The energy to part the interface into two relaxed slabs, with the film still strained.", "shortest_distance_across_A": "The shortest distance between an atom of the substrate and one of the film.", "contact_potential_eV": "The film's work function less the substrate's, on the bare faces that join."}, "search": ["the learned potential PET-MAD, with D3's dispersion, relaxed 32 placings, and has a work of separation of 1.13 J/m² for this one", "YSb ends, before relaxing and in one cell of its face, in YSb, YSb at 3.1 Å", "NbN ends, before relaxing and in one cell of its face, in NbN, NbN at 2.2 Å"], "other_endings": [], "bonding": "shortest distance across 2.51 Å (N–Y, the film's atom first); contacts within 1.17 times their covalent radii and 0.7 Å of both atoms' shortest: N–Y 5.2 per nm² at 2.51 Å, Nb–Sb 10.4 per nm² at 3.27 Å", "structure": {"cell_A": [[4.379, 0.0, 0.0], [0.0, 4.379, 0.0], [0.0, 0.0, 38.4]], "symbols": "Y Sb Y Sb Y Sb Y Sb Nb N Nb N Nb N Nb N Nb N Nb N Nb N Nb N Nb N Nb N Nb N Nb N", "substrate_atoms": 8, "positions_from_the_learned_potential_A": [[2.19, 2.2, 7.84], [4.38, 0.01, 7.59], [0.0, 0.01, 10.75], [2.19, 2.2, 10.83], [2.17, 2.17, 13.87], [4.36, 4.37, 13.86], [0.17, 0.16, 16.98], [2.29, 2.29, 16.98], [2.5, 2.65, 30.53], [2.5, 0.46, 30.81], [2.49, 0.46, 28.61], [2.49, 2.65, 28.41], [2.49, 2.64, 26.24], [2.49, 0.45, 26.24], [2.67, 0.63, 24.11], [2.71, 2.84, 24.09], [2.5, 2.57, 21.9], [2.69, 0.39, 21.88], [2.56, 0.54, 19.7], [2.71, 2.69, 19.8], [0.31, 0.46, 30.53], [0.31, 2.65, 30.81], [0.31, 2.65, 28.61], [0.3, 0.46, 28.41], [0.3, 0.45, 26.24], [0.3, 2.64, 26.24], [0.52, 2.57, 24.11], [0.48, 0.38, 23.95], [0.5, 0.45, 21.65], [0.31, 2.63, 21.89], [0.56, 2.54, 19.71], [0.38, 0.36, 19.41]], "relaxed_positions_A": [[2.19, 2.2, 7.84], [4.38, 0.01, 7.59], [0.0, 0.01, 10.75], [2.19, 2.2, 10.83], [2.18, 2.19, 13.88], [4.38, 4.38, 13.89], [0.13, 0.13, 17.01], [2.26, 2.27, 17.01], [2.68, 2.67, 30.59], [2.68, 0.48, 30.87], [2.67, 0.48, 28.66], [2.67, 2.67, 28.47], [2.67, 2.67, 26.3], [2.67, 0.48, 26.3], [2.58, 0.61, 24.14], [2.8, 2.81, 24.13], [2.61, 2.61, 21.91], [2.74, 0.42, 21.95], [2.56, 0.59, 19.8], [2.75, 2.75, 19.81], [0.49, 0.48, 30.59], [0.49, 2.67, 30.87], [0.48, 2.67, 28.66], [0.48, 0.48, 28.47], [0.48, 0.48, 26.3], [0.48, 2.67, 26.3], [0.6, 2.58, 24.14], [0.4, 0.41, 24.04], [0.53, 0.54, 21.77], [0.42, 2.75, 21.95], [0.59, 2.57, 19.8], [0.4, 0.4, 19.49]], "largest_force_eV_per_A": 0.059}, "notes_on_the_results": {"warnings": ["YSb has few states at its Fermi level, which its faces, strain or doping can therefore move, and it's calculated without spin–orbit coupling."]}, "run_times": ["structure search with the learned potential PET-MAD and D3 (32 atoms): 88 s on 16 vCPUs (Intel Xeon).", "r²SCAN+rVV10 relaxation of a slab in our DFT code, 3 runs (8 to 32 atoms): 13 to 261 s each on 16 vCPUs (AMD EPYC, Intel Xeon).", "r²SCAN+rVV10 single point of a slab in our DFT code, 3 runs (8 to 32 atoms): 13 to 157 s each on 16 vCPUs (AMD EPYC, Intel Xeon)."]}